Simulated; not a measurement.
{"formula": "ZnTiO3", "space_group": "R-3", "property": "point defect", "of": {"defect": "interstitial Zn"}, "method": {"name": "r²SCAN supercell at one k-point, searched from several starting structures in PBEsol, relaxed in VASP, given its energies by single points in our DFT code, corrected for its size, and set against HSE06's band edges, with VASP's changes of energy in a larger supercell of 190 atoms", "program": "VASP 6.6.1 for the supercells' structures, with our DFT code for their energies, our DFT code for the band edges and the permittivity, and pydefect 0.10.1 for the correction", "known_error": "This sort of defect wasn't checked systematically, but donors' levels deeper than 0.1 eV were 0.4 eV from measured ones on average, and anion vacancies' 0.6 eV; formation energies were 0.5 eV off for Schottky and Frenkel pairs, nearly all in halides, and a like calculation of neutral oxygen vacancies was 0.8 eV off; those tests had no larger supercell. All those tests but the oxygen vacancies' had VASP's energies for the supercells, and not our DFT code's. The cells weren't relaxed again in our DFT code, which would usually change the energies only slightly. A capture's relaxation and emission peak are more sensitive to that."}, "notes": ["Charges from +2 to 0 were calculated, in a supercell of 80 atoms whose images lie 10.1 Å apart. There, at one mean-value k-point, away from Γ, VASP relaxed 13 defect structures with PBEsol, and then, with r²SCAN, the best at each charge that the defect held. A relaxation stops, often at its first step in the second functional, once it is predicted to gain under 4 meV more in the first or 8 meV in the second, and that gain is counted. One that runs out of steps may have up to 50 meV left. The size correction (after Kumagai and Oba) uses a static permittivity of 20 to 26 by axis.", "Each charge's spin was chosen at a k-point that splits degenerate levels, and in PBEsol unless another came close there, so a higher one may be the true one. Only its likeliest places were calculated, so a lower one may have been missed. Only the nearest neighbours are listed, so longer bonds may be left out. In such a compound of Ti, HSE06's gap may be too wide as well as too narrow, and the levels' depths err with it. The edges' error also passes into the formation energies of charged states, and of those with a shallow or localised carrier.", "The remaining notes are on the crystal's structure and ground state.", "In a wide-gap oxide of Ti, V, Nb, Ta, Mo or W, the gap in r²SCAN is typically 0 to 15% below the measured edge of absorption, by our tests."], "caution": "Some of these results are doubtful; see the notes after them.", "structure": {"cell": {"a": 5.071, "c": 13.874}, "sites": [["Zn", "6c", 0, 0, 0.1395], ["Ti", "6c", 0, 0, 0.3542], ["O", "18f", 0.0163, 0.3702, 0.9209]], "relaxed_in": "r²SCAN", "starting_structure": "a calculated one from the Materials Project"}, "values": {"host_band_gap_eV": 4.77, "stable_charges": [2, 0], "further_charges_may_be_stable": true, "transition_levels": [{"charges": "+2/0", "above_valence_band_eV": 3.94, "below_conduction_band_eV": 0.83}], "formation_energy_with_fermi_level_at_valence_band_top_eV": {"+2": -4.74, "+1": -0.79, "0": 3.14}, "formation_energy_with_fermi_level_in_mid_gap_eV": 0.03, "growth_for_these_energies": {"favours_the_defect": "most", "chemical_potentials_from_elements_at_0_K_eV": {"Zn": 0.0}, "in_equilibrium_with": ["the phases into which the crystal would decompose, in its place", "elemental Zn"]}, "opposite_growth": {"chemical_potentials_from_elements_at_0_K_eV": {"Zn": -2.17}, "in_equilibrium_with": ["the phases into which the crystal would decompose, in its place", "O₂ gas at 1000 K and 1 bar", "solid ZnO from the Materials Project"], "adds_to_formation_energy_eV": 2.17}, "unpaired_electrons": {"+2": 0, "0": 2}, "capture_of_a_carrier": {"charge_before": 0, "captures": "hole", "zero_phonon_line_eV": 3.93, "relaxation_energy_eV": null, "mean_phonon_energy_meV": null, "huang_rhys_factor": null, "classical_barrier_to_nonradiative_capture_eV": null, "emission_peak_if_radiative_eV": null, "emission_width_at_300_K_eV": null}}, "ground_state": {"method": "r²SCAN", "program": "our DFT code", "energy_above_hull_meV_per_atom": 9, "magnetic_order": "none"}, "notes_on_the_results": {"notes": ["Aligned by the mean electrostatic potential, HSE06's valence-band top lies 0.78 eV below r²SCAN's, and its conduction-band bottom 0.54 eV above r²SCAN's, whose gap is 3.45 eV with the supercell's settings. Unless it is said below, a deep level stays put while those edges move, so its depth changes by that edge's shift.", "The formation energies and levels are from single points in our DFT code with r²SCAN, at the same k-point, on the structures that VASP relaxed: the perfect cell's and the defect's at charges of +2, +1 and 0. The elements' energies are our DFT code's too, as the chemical potentials are. The structures, the spins, the orbitals that decide which states count, the changes in the larger supercell and the relaxation that follows a capture are VASP's. So are r²SCAN's own gap and band edges above, and the energy by which the perfect crystal traps a carrier, which therefore compares only roughly with the energies here.", "With r²SCAN, VASP also relaxed the states that are stable or nearly so in a larger supercell, of 190 atoms whose images lie 13.6 Å apart, and corrected them likewise. That changed their energies by +0.05 eV at +2, +0.05 eV at +1 and +0.12 eV at 0. The results include those changes, while the structures, the relaxation that follows a capture and any other state's energy are the first cell's. Counting from the valence-band top, the first cell alone gave (+2/0) at 3.91 eV.", "The level (+2/0) takes more than one electron at once, but there the charge +1 lies 0.02 eV higher, so near that a negative U isn't shown.", "At a charge of +2, it has 6 O at 2.06 Å and 2 Ti at 2.51 Å. At a charge of 0, with two unpaired electrons and 79% of the atoms' spin on four Ti, it has 6 O at 2.06 Å and 2 Ti at 2.50 Å.", "These energies put the crystal 9 meV per atom above its competing phases of other formulas, which is within the functional's error, so it is taken as level with them, which narrows the chemical potentials' range or fixes them.", "At a charge of 0 the defect can capture a hole from the valence-band top, which frees 3.93 eV. The energy that the atoms then give to phonons is too sensitive to the small forces that were left on the initial structure, so it isn't given, and nor is what follows from it. Any error in HSE06's gap passes into these energies. This capture is at the level (+1/0), 3.93 eV above the valence-band top and 0.84 eV below the conduction-band bottom. That isn't among the levels above, since the state at a charge of +1 misses being stable by 0.02 eV where it comes nearest. In that state, with one unpaired electron and 59% of the atoms' spin on four Ti, it has 6 O at 2.07 Å and 2 Ti at 2.51 Å. The hole is taken from its band's edge, though by this method it first traps itself in this crystal, by perhaps 0.26 eV, which would lower the zero-phonon line by as much.", "No run was made at a negative charge, since the search stops where PBEsol shows no level of the defect's own for more electrons, so such a state isn't ruled out.", "O₂ is taken as no richer than at 1000 K and 1 bar, and all else is at 0 K. With the Fermi level less than 2.37 eV above the valence-band top its energy is below zero, so it would form until it had pushed the Fermi level back.", "The remaining notes are on the crystal's structure and ground state.", "Only estimates put some other structures of this formula higher, so one may still be lower. They rest partly on a stored DFT result in our DFT code's r²SCAN, and partly on structures that a learned potential relaxed, and DFT didn't."]}, "run_times": {"this_property": ["Our DFT code, r²SCAN single point, 5 runs: from 4 s (10 atoms, 98 k-points) to 64 s (81 atoms, 1 k-point, spin-polarised, charged cell) on 4 vCPUs, summing to 2.6 min.", "Our DFT code, HSE06 single point with band energies (10 atoms, 4×4×4 k-mesh, bands at 4 k-points): 33 s on 16 vCPUs (AMD EPYC).", "Our DFT code, r²SCAN single point with band energies (10 atoms, 6×6×6 k-mesh, bands at 4 k-points): 7 s on 4 vCPUs (AMD EPYC).", "Our DFT code, r²SCAN DFPT Γ-point phonons, permittivity and Born charges with their ground state (10 atoms, 98 k-points, further k-points of its own for the field's response): 13 s on 16 vCPUs (AMD EPYC).", "pydefect, finite-size charge corrections, 13 runs: 2 to 3 s each on 4 vCPUs, summing to 34 s.", "Its runs, timed or not, include those on the perfect crystal, and any on an element, but not those behind its hull of competing phases."]}}